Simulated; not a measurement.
{"formula": "CdSO4", "space_group": "Pmn2_1", "property": "relaxed structure and ground state", "method": {"name": "vdW-DF3-opt2", "program": "VASP 6.6.1", "in_general": "The crystal is relaxed with density functional theory in VASP, a plane-wave PAW code, using vdW-DF3-opt2, a nonlocal van der Waals functional, with spin. DFT starts from a learned potential's guess (PET-MAD or PET-OMat) where that lies near the starting structure, and from the starting structure too where the guess goes far. A few collinear magnetic orders are tried wherever a moment survives, and the relaxation keeps the starting symmetry unless such an order lowers it. All this is at 0 K, for perfectly ordered crystals, without zero-point energy, spin–orbit coupling or a Hubbard U. VASP gives the energies, forces and stresses, and our own optimiser moves the atoms and the cell, with the stress corrected for the finite cutoff.", "caveats": ["This is the usual orthorhombic CdSO₄. We have no sound structure of the trigonal form that has also been reported."]}, "structure": {"cell": {"a": 6.569, "b": 4.708, "c": 4.751}, "sites": [["Cd", "2a", 0, 0.1417, 0], ["S", "2a", 0, 0.6631, 0.4782], ["O", "2a", 0, 0.3523, 0.423], ["O", "2a", 0, 0.7011, 0.7895], ["O", "4b", 0.1809, 0.8033, 0.3437]], "relaxed_in": "vdW-DF3-opt2", "starting_structure": "a measured one from the Crystallography Open Database", "before_relaxation": {"space_group": "Pmn2_1", "cell": {"a": 6.558, "b": 4.698, "c": 4.719}, "sites": [["Cd", "2a", 0, 0.1416, 0], ["S", "2a", 0, 0.6657, 0.4806], ["O", "2a", 0, 0.36, 0.4203], ["O", "2a", 0, 0.7009, 0.7921], ["O", "4b", 0.1798, 0.8052, 0.3513]]}}, "values": {"volume_Å3_per_atom": 12.24, "density_g_per_cm3": 4.71, "formation_energy_eV_per_atom": -1.462, "band_gap_eV": 3.17, "least_direct_gap_eV": 3.48, "magnetic_order": "none"}, "measured": ["Measured at an unlisted temperature: a = 6.558 Å, b = 4.698 Å and c = 4.719 Å (Zeitschrift für Kristallographie 153, 121, 1980; COD 8103529). The relaxed volume is 1.1% larger. In the measured cell, the relaxed fractional coordinates put every atom within 0.05 Å of its measured place."], "notes_on_the_results": {"notes": ["Relaxed CdSO₄: space group Pmn2_1, 12 atoms in the primitive cell, 12.24 Å³ per atom, 4.71 g/cm³", "Neighbours: Cd has 8 O at 2.24 to 2.91 Å. S has 4 O (2 at 1.49 and 2 at 1.50 Å). O1 has 1 S at 1.49 Å and 2 Cd at 2.24 and 2.91 Å. O2 has 1 S at 1.49 Å and 2 Cd at 2.30 and 2.82 Å. O3 has 1 S at 1.50 Å and 2 Cd at 2.24 and 2.57 Å. The shortest Cd–S distance is 3.20 Å.", "Formation energy: −1.462 eV per atom, from hcp Cd (space group P6_3/mmc), orthorhombic S₈ (space group Fddd) and O₂ molecules.", "Magnetism: no moments survive from a start with parallel spins.", "Band gap (vdW-DF3-opt2): 3.17 eV, indirect, from the zone-boundary point k = (0, 0.5, 0) to Γ. The least direct gap is 3.48 eV, at Γ. Here k is in the reciprocal axes of the conventional cell."]}, "run_times": {"this_calculation": ["VASP, vdW-DF3-opt2 single point, 2 runs (12 atoms): 61 s (36 k-points, spin-polarised, light settings) and 69 s (150 k-points) on 16 vCPUs (AMD EPYC).", "The learned potential PET-OMat, finite-difference Hessian to precondition DFT's relaxation (12 atoms): 10 s on 4 vCPUs (Intel Xeon).", "VASP, vdW-DF3-opt2 relaxation (12 atoms, 36 k-points, 3 steps): 96 s on 16 vCPUs (AMD EPYC).", "VASP, vdW-DF3-opt2 single point with band energies (12 atoms, 72 k-points, bands at 121 k-points): 1.8 min on 16 vCPUs (Intel Xeon).", "Together these used 90 vCPU-minutes."]}}